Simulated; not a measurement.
{"formula": "EuZrF7", "space_group": "P2_1", "property": "magnetic ground state among collinear orders", "method": {"name": "r²SCAN", "program": "dft", "known_error": "On compounds whose moments are Eu's in our tests, it told rightly whether a magnet has a net moment or is an antiferromagnet in 40 of 65, gave a net moment to 25 of the 51 antiferromagnets, and gave moments to all 6 that have no magnetic order. Its competing phases and elements may have used any of our builds. Put on one zero, their energies agreed within 0.13 meV per atom in nine of ten, but about one magnetic run in fifty ended in another state."}, "notes": ["The moments are spins alone, and a site's is that within a sphere whose radius is about 0.4 of its atom's shortest bond.", "r²SCAN puts Eu's filled 4f levels too high, which narrows the gap of a compound of divalent Eu or closes it, and its volume can be 5% too small. It also binds trivalent Eu too weakly, by about 0.6 eV for each Eu atom beyond its usual error, in our test against measurement.", "Beside the open 4f shell of trivalent Ce, Eu or Yb, the gap in r²SCAN usually opens at the 4f levels, and was 4 to 8 times too narrow in our tests on five oxides."], "caution": "Some of these results are doubtful; see the notes after them.", "values": {"magnetic_order": "ferromagnetic", "kind_of_order_is_decided_in_this_method": false, "net_moment_μB_per_formula_unit": 6.0, "magnetisation_T": 0.48, "site_moments_μB": {"Eu": 5.86}, "list_of_orders": [{"order": "parallel spins", "energy_meV_per_magnetic_atom": 0}, {"order": "spins opposed in none of the Eu–Eu pairs at 4.37 Å, none at 6.17 Å and all at 6.58 Å", "energy_meV_per_magnetic_atom": 0.0}, {"order": "spins opposed in none of the Eu–Eu pairs at 4.37 Å, all at 6.17 Å and none at 6.58 Å", "energy_meV_per_magnetic_atom": 0.0}, {"order": "spins opposed in none of the Eu–Eu pairs at 4.37 Å, all at 6.17 Å and all at 6.58 Å", "energy_meV_per_magnetic_atom": 0.0}, {"order": "spins opposed in all of the Eu–Eu pairs at 4.37 Å, none at 6.17 Å and none at 6.58 Å", "energy_meV_per_magnetic_atom": 1.1}]}, "structure": {"cell": {"a": 6.172, "b": 5.791, "c": 8.317, "beta": 102.74}, "sites": [["Eu", "2a", 0.1531, 0, 0.1876], ["Zr", "2a", 0.3149, 0.9902, 0.7257], ["F", "2a", 0.0477, 0.3112, 0.0268], ["F", "2a", 0.0695, 0.2235, 0.7137], ["F", "2a", 0.1043, 0.7191, 0.7078], ["F", "2a", 0.2638, 0.0006, 0.4788], ["F", "2a", 0.3598, 0.9866, 0.9724], ["F", "2a", 0.4461, 0.2511, 0.2659], ["F", "2a", 0.4384, 0.7259, 0.2564]], "relaxed_in": "r²SCAN", "starting_structure": "a calculated one from the Materials Project"}, "ground_state": {"method": "r²SCAN", "program": "dft", "energy_above_hull_meV_per_atom": 23}, "notes_on_the_results": {"notes": ["By their coarse meshes of k-points, the list's energies can be several meV off.", "Another structure of this formula, one built by analogy in space group P2_1/c, lies 6 meV per atom below the crystal.", "Its Eu has a moment of about 6 μB, which marks it as trivalent, or nearly so. The real trivalent ion has no moment in its ground state, since its orbital moment, which is left out here, cancels its spin. r²SCAN also puts its one empty majority-spin 4f level at or just above the Fermi level, which closes any real gap or makes it far too narrow.", "The magnetic order is undecided, since the lowest states are too close to rank with confidence. One of them has opposed spins and no net moment, and the values are for another. The pairs that F bridges at over 140° are Eu–F–Eu at 4.37 Å (155°).", "This is the lowest state found from ten collinear starts. The list's distances and energies, per Eu, are from rougher runs with fewer k-points, on the structure relaxed from parallel spins. With the full k-points, and relaxed only where that promised a gain, the best other state lies within 0.1 meV per Eu of it. In the rougher runs, an opposed order at +1.1 meV per Eu has a gap in r²SCAN that is 0.10 eV wider than parallel spins'. The list leaves out further states, from +0.6 up."]}}